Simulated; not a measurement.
{"formula": "K2Cr2PuS6", "space_group": "C2/m", "property": "band gap", "method": {"name": "HSE06, without phonons or spin–orbit coupling", "program": "dft", "known_error": "We have no test on such magnets, and in our tests on four magnetic dioxides of actinides HSE06 missed the measured gap by 0.3 eV on average."}, "notes": ["The least direct gap is taken within one spin.", "HSE06's band edges were sought on its k-mesh, at points where the ground state's bands lie at or near their edges, and where its own levels pointed to a narrower gap. So a place that symmetry doesn't fix is usually taken from those bands, and is only rough.", "HSE06 can open a false gap in a magnetic chalcogenide, pnictide or intermetallic compound of V, Cr, Fe, Co or Ni that is really a metal, or make a real gap far too wide: in one of our tests three times the measured one.", "Spin–orbit coupling, which is left out, splits a partly filled f shell, and may change this gap markedly.", "Coordinates of k are in the reciprocal axes of the conventional cell.", "The remaining notes are on the crystal's structure and ground state.", "A partly filled 5f shell has several states in r²SCAN, and a calculation can end in one that is up to 0.1 eV per atom above the lowest, with another gap and another ranking of the magnetic orders.", "r²SCAN puts the filled 5f levels of plutonium too high and the empty ones too low, so the real gap may be much wider than r²SCAN's.", "r²SCAN can choose the wrong magnetic order, or give one to a crystal that really has none."], "caution": "The crystal's structure or ground state is in some doubt; see the notes after the results.", "values": {"band_gap_eV": 1.98, "gap_type": "between opposite spins", "valence_top_at": "Γ", "conduction_bottom_at": "near k = (0.62, 0, −0.16)", "least_direct_gap_eV": 2.32, "least_direct_gap_at": "near k = (0.62, 0, −0.16)", "band_gap_with_spin_orbit_eV": null}, "structure": {"cell": {"a": 6.267, "b": 11.203, "c": 7.739, "beta": 105.43}, "sites": [["K", "4g", 0, 0.1616, 0], ["Cr", "4h", 0, 0.3344, 0.5], ["Pu", "2c", 0, 0, 0.5], ["S", "4i", 0.3039, 0, 0.3128], ["S", "8j", 0.2357, 0.1821, 0.6807]], "relaxed_in": "r²SCAN", "starting_structure": "a calculated one from the Alexandria database"}, "ground_state": {"method": "r²SCAN", "program": "dft", "energy_above_hull_meV_per_atom": 10, "band_gap_eV": 0.69, "band_gap_with_spin_orbit_eV": 0.8, "magnetic_order": "ferromagnetic", "kind_of_order_is_decided_in_this_method": false}, "notes_on_the_results": {"notes": ["The valence top is in the minority spin, and the conduction bottom in the other.", "HSE06 with spin–orbit coupling isn't set up here for magnets. The change that the coupling makes in r²SCAN would leave a gap of 2.09 eV, but what it does to this partly filled shell there needn't hold in HSE06.", "The remaining notes are on the crystal's structure and ground state.", "The ground state's moments on plutonium are the spins alone, without the orbital moments that spin–orbit coupling brings. The real moments on plutonium, and their order, may be quite different, or they may vanish.", "The magnetic order is undecided, since the lowest states are too close to rank with confidence."]}, "run_times": {"this_property": ["HSE06 single point with band energies, 2 runs (11 atoms, 30 k-points, bands at 7 k-points, spin-polarised): 3.8 to 4.3 min each on 16 vCPUs (AMD EPYC).", "PBEsol+U single point, 6 runs (11 atoms, 12 k-points, spin-polarised): 7 to 13 s each on 4 vCPUs, summing to 60 s.", "PBEsol+U search for the lowest filling of the orbitals (11 atoms, 12 k-points, spin-polarised, light settings): 35 s on 4 vCPUs (Intel Xeon).", "Together these used 2.3 vCPU-hours."]}}